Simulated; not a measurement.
{"formula": "CaZn(CO3)2", "space_group": "R-3", "property": "band gap", "method": {"name": "HSE06, without phonons or spin–orbit coupling, but for the values that name the coupling", "program": "dft"}, "notes": ["HSE06's band edges were sought on its k-mesh, at points where the ground state's bands lie at or near their edges, and where its own levels pointed to a narrower gap. So a place that symmetry doesn't fix is usually taken from those bands, and is only rough.", "Coordinates of k are in the reciprocal axes of the conventional cell."], "structure": {"cell": {"a": 4.811, "c": 16.013}, "sites": [["Ca", "3a", 0, 0, 0], ["Zn", "3b", 0, 0, 0.5], ["C", "6c", 0, 0, 0.2423], ["O", "18f", 0.0278, 0.28, 0.2437]], "relaxed_in": "r²SCAN", "starting_structure": "a calculated one from the Materials Project"}, "values": {"band_gap_eV": 6.18, "gap_type": "indirect", "valence_top_at": "zone-boundary point k = (0.5, 0, 0.5)", "conduction_bottom_at": "zone-boundary point k = (0, 0, 1.5)", "least_direct_gap_eV": 7.11, "least_direct_gap_at": "near k = (0.12, −0.07, 1.37)", "band_gap_with_spin_orbit_eV": 6.18}, "ground_state": {"method": "r²SCAN", "program": "dft", "energy_above_hull_meV_per_atom": 1, "band_gap_eV": 4.8, "magnetic_order": "none"}, "notes_on_the_results": {"notes": ["Spin–orbit coupling doesn't change the gap in r²SCAN on this structure, and so is taken not to change HSE06's."], "on_the_method": {"known_error": "In our tests on 19 crystals other than halides to which it gave over 6 eV, HSE06 missed the measured gap, mostly an edge of absorption, by 0.65 eV on average, and was usually too narrow."}}, "run_times": {"this_property": ["HSE06 single point with band energies (10 atoms, 4×4×4 k-mesh, bands at 2 k-points): 12 s on 16 vCPUs (AMD EPYC).", "r²SCAN+SOC single point with band energies (10 atoms, 98 k-points, with a search for the band edges): 56 s on 16 vCPUs (AMD EPYC).", "Together these used 18 vCPU-minutes.", "Of these, the runs added for a study of the band edges with spin–orbit coupling used 15 vCPU-minutes."]}}